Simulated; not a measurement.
{"formula": "BaBi2O4", "space_group": "C2/m", "property": "point defect", "of": {"defect": "Sn on Bi's site", "site": ["Bi", "4i", 0.4296, 0, 0.736]}, "method": {"name": "DD-RSH-CAM supercell at one k-point, with the atoms held where r²SCAN+rVV10 left them after a search in PBEsol, and corrected for its size", "program": "VASP 6.6.1, with our DFT code for the band gap and the permittivities, and pydefect 0.10.1 for the correction", "known_error": "Seventeen donors' levels were 0.19 eV from measured ones on average, but the six deeper than 0.1 eV were 0.4 off and the worst 1.7."}, "notes": ["Only the nearest neighbours are listed, so longer bonds may be left out.", "In our tests on nine oxides of Zn, Cd or main-group metals, DD-RSH-CAM's gap was always wider than the measured one, by 0.7 eV on average. So this gap may be too wide, and levels may lie nearer one edge or both than is given.", "The remaining notes are on the crystal's structure and ground state.", "Without spin–orbit coupling, a wide gap in r²SCAN+rVV10 of an oxide of Bi is typically within about 10% of the measured edge of absorption.", "With spin–orbit coupling a gap in r²SCAN+rVV10 is usually too narrow, so it needn't be nearer the real one than the gap without."], "caution": "Some of these results are doubtful; see the notes after them.", "values": {"host_band_gap_eV": 4.54, "stable_charges": [1, -1], "transition_levels": [{"charges": "+1/-1", "above_valence_band_eV": 2.82, "below_conduction_band_eV": 1.72}]}, "structure": {"cell": {"a": 19.614, "b": 4.425, "c": 6.076, "beta": 91.65}, "sites": [["Ba", "4i", 0.232, 0, 0.2672], ["Bi", "4i", 0.0993, 0, 0.8142], ["Bi", "4i", 0.4296, 0, 0.736], ["O", "4i", 0.0843, 0, 0.165], ["O", "4i", 0.2022, 0, 0.8403], ["O", "4i", 0.3367, 0, 0.5785], ["O", "4i", 0.4033, 0, 0.0739]], "relaxed_in": "r²SCAN+rVV10", "starting_structure": "a calculated one, made by putting other elements into a structure from the Materials Project or the Crystallography Open Database and relaxing it with the learned potential PET-OMat"}, "ground_state": {"method": "r²SCAN+rVV10", "program": "our DFT code", "energy_above_hull_meV_per_atom": 0, "magnetic_order": "none"}, "notes_on_the_results": {"notes": ["Charges from +1 to −1 were calculated, in a supercell of 56 atoms whose images lie 10.7 Å apart. There, at one mean-value k-point, away from Γ, VASP relaxed ten defect structures with PBEsol, and then, with r²SCAN+rVV10, the best at each charge that the defect held. A relaxation stops, often at its first step in the second functional, once it is predicted to gain under 4 meV more in the first or 8 meV in the second, and that gain is counted. One that runs out of steps may have up to 50 meV left. The size correction (after Kumagai and Oba) uses a static permittivity of 9 to 38 by axis. Of two sites it is on the one that is lowest at a charge of −1, by 0.05 eV in PBEsol. Its other charges were started only there, and on another site its levels may differ.", "VASP then ran DD-RSH-CAM on three of the defect's structures and on the perfect cell, with the atoms held. Those are the states that were stable in r²SCAN or might become so, and the hybrid hasn't tested any other charge. The valence-band top is the perfect cell's highest level, moved by r²SCAN's step from its k-point to the true top, and the gap of 4.5 eV is DD-RSH-CAM's by our DFT code. These values leave out spin–orbit coupling, which narrows the ground state's gap by 0.16 eV. DD-RSH-CAM's share of exact exchange falls from 100% at short range to 21% at long range, which is the inverse of the crystal's electronic permittivity, and is half way between at 0.4 Å.", "As the Fermi level rises through the gap, the defect's charge goes from +1 to −1. (+1/−1) lies 2.82 eV above the valence-band top and 1.72 eV below the conduction-band bottom. It takes more than one electron at once (negative U), and there the charge 0 lies 0.26 eV higher.", "Counting from the valence-band top, the study from r²SCAN+rVV10's energies, in HSE06's gap of 3.7 eV, has (+1/−1) at 2.19 eV. That puts (+1/−1) 1.53 eV below HSE06's conduction-band bottom.", "At a charge of −1, it has 4 O at 2.01 to 2.34 Å, where Bi had 4 O at 2.03 to 2.31 Å. At a charge of +1, it has 5 O at 1.96 to 2.14 Å, where Bi had 4 O at 2.03 to 2.31 Å, and lies 0.5 Å off the site, and one O atom has moved 1.1 Å towards the defect's site.", "At a charge of 0, DD-RSH-CAM leaves a force of 1.0 eV/Å, net of any in the perfect cell, on an atom of a localised state that misses being stable by 0.26 eV, so that state might gain up to some tenths of an eV by relaxing.", "The remaining notes are on the crystal's structure and ground state.", "The crystal's relaxation moved far from the starting structure."]}, "run_times": {"this_property": ["Our DFT code, r²SCAN DFPT permittivity and Born charges with their ground state (14 atoms, 36 k-points, further k-points of its own for the field's response): 69 s on 4 vCPUs (Intel Xeon Platinum 8259CL).", "Our DFT code, RPA@r²SCAN dielectric matrix at one q-point with its ground state (14 atoms, 4 k-points, 1,100 empty bands, 150 eV screening cutoff): 29 s on 16 vCPUs (Intel Xeon).", "Our DFT code, DD-RSH-CAM single point (14 atoms, 25 k-points): 77 s on 16 vCPUs (AMD EPYC).", "Our DFT code, DD-RSH-CAM's screened stand-in single point with band energies (14 atoms, 25 k-points, bands at 6 k-points): 1.8 min on 16 vCPUs (Intel Xeon).", "Our DFT code, r²SCAN single point (14 atoms, 36 k-points): 8 s on 4 vCPUs (AMD EPYC 9R45).", "Our DFT code, r²SCAN single point (14 atoms, 144 k-points): 12 s on 16 vCPUs (AMD EPYC).", "Our DFT code, r²SCAN single point with band energies, 4 runs (14 atoms): from 13 s (100 k-points, bands at 4 k-points) to 29 s (36 k-points, bands at 90 k-points) on 4 vCPUs (Intel Xeon), summing to 86 s.", "Our DFT code, HSE06 single point with band energies (14 atoms, 25 k-points, bands at 6 k-points): 93 s on 16 vCPUs (AMD EPYC).", "Our DFT code, r²SCAN DFPT Γ-point phonons, permittivity and Born charges with their ground state (14 atoms, 36 k-points, further k-points of its own for the field's response): 1.7 min on 4 vCPUs (Intel Xeon 6975P-C).", "pydefect, finite-size charge corrections, 11 runs: 2 to 3 s each on 4 vCPUs (AMD EPYC), summing to 24 s.", "Its runs, timed or not, include those on the perfect crystal, and the semilocal search for the defect's structures."]}}